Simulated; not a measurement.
{"formula": "Zr4C2BiS", "space_group": "P-6m2", "property": "plasma frequency and Fermi velocity", "method": {"name": "r²SCAN", "program": "The DFT code and BoltzTraP2 26.3.1", "known_error": "In our tests on 28 metals, its plasma frequencies missed the measured ones by 13% in the median and were mostly too high, most of all in the magnets Fe and FeSn, at 1.7 and 2.6 times the measured."}, "notes": ["BoltzTraP2 interpolated the bands from 120 irreducible k-points. The sums over the Fermi surface are at 300 K, without spin–orbit coupling. The plasma frequency is Drude's, unscreened. All electrons are taken to have one mean free path λ, which isn't calculated. Correlations that make electrons heavier are left out."], "structure": {"cell": {"a": 3.442, "c": 13.352}, "sites": [["Zr", "2g", 0, 0, 0.364], ["Zr", "2h", "1/3", "2/3", 0.1815], ["C", "2i", "2/3", "1/3", 0.272], ["Bi", "1a", 0, 0, 0], ["S", "1d", "1/3", "2/3", 0.5]], "relaxed_in": "r²SCAN", "starting_structure": "a calculated one from the Open Quantum Materials Database"}, "values": {"plasma_frequency_eV": 4.23, "rms_fermi_velocity_1e5_m_per_s": 6.2, "resistivity_times_mean_free_path_1e-16_ohm_m2": 18.1, "lowest_plasma_frequency_eV": 2.31, "highest_plasma_frequency_eV": 4.91, "resistivity_times_mean_free_path_along_best_axis_1e-16_ohm_m2": 13.8, "resistivity_times_mean_free_path_along_worst_axis_1e-16_ohm_m2": 49.6}, "ground_state": {"method": "r²SCAN", "program": "dft", "energy_above_hull_meV_per_atom": 3, "magnetic_order": "none"}, "notes_on_the_results": {"notes": ["The plasma frequency is 4.91 eV in the ab plane and 2.31 along c, with a root mean square of 4.23. On their own k-mesh, these sums have 0.30 states per eV and atom at the Fermi level.", "The resistivity times λ is 13.8 × 10⁻¹⁶ Ω m² in the ab plane and 49.6 along c, with a harmonic mean of 18.1."]}, "run_times": {"this_property": ["r²SCAN single point with band energies, 2 runs (8 atoms, 432 k-points): 17 s (bands at 72 k-points) and 22 s (bands at 120 k-points) on 4 vCPUs (AMD EPYC).", "r²SCAN single point with band energies (8 atoms, 432 k-points, bands at 320 k-points): 16 s on 16 vCPUs (AMD EPYC).", "BoltzTraP2, band interpolation and Boltzmann transport, 2 runs (8 atoms, 6 bands): 6 s (120 irreducible k-points) and 7 s (72 irreducible k-points) on 4 vCPUs (Intel Xeon).", "Together these used 7.7 vCPU-minutes."]}}